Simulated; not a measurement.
{"material": "Mo(110) on NaTaO₃(120) (orthorhombic perovskite structure)", "family": "metal films on oxides and halides", "design": {"metal": "Mo(110)", "substrate": "NaTaO3(120)"}, "interface": "Mo(110) on NaTaO₃(120) (orthorhombic perovskite structure)", "metal_structure": "bcc", "model": "A clean film on a clean face, at 0 K. It is strained to a common cell with at least six of its atoms to a layer, and never to a smaller one or a multiple of that, even where the two lattices match, so it usually meets the face at many different sites. The work of adhesion is the work to part them, or twice the metal's surface energy if that is less. The contact angle follows from it by the Young–Dupré equation.", "method": "r²SCAN+rVV10 with PAW at 450 eV, in the DFT code. The learned potential PET-MAD searched for the face's reconstruction and the film's placing, and DFT relaxed the lowest that it found, with the ceramic's lower half held and the film's outer layers rigid. There is no dipole correction. Each material's crystal and surface energy, and an insulator's band edges, were calculated once beforehand, and aren't among this design's timed runs.", "check_against_measurements": {"summary": "The work of adhesion was compared with published wetting, mostly read at second hand (Harding 1970, Ogino 1973, Li 1992, Gladkikh 2015, and others). Nearly all is of liquid drops, whose works were divided by 0.78, the median ratio of the liquids' measured tensions to the calculated surface energies. On 46 pairs, changes were 0.73 J/m² off, against 0.84 for predicting none, but changes of substrate alone were no better than predicting none, and Fe, Co and Ni on silica came out about 1 J/m² too low. So the least change is supported only for a change of metal. A single contact angle, fitted to all pairs, does better, at 0.60. Pairs that reacted in the laboratory were left out, though some are allowed here, such as Ti on MgO. The angle was not scored, and the height and the barrier are unchecked. Three pairs that were found later, on Y₂O₃ and BaTiO₃, were missed by 0.4 to 0.6 J/m², and leave those figures nearly as they are. Only 16 of the listed crystals were compared, so the rest are unchecked, as are films of Sb, Bi and compounds.", "properties": {"work of adhesion": {"bar": "missed, with an error in a change of 0.73 J/m² where at most 0.45 was allowed, and 73% of signs right where 80% were needed", "least_change_taken_as_resolved": "0.8 J/m²"}}, "failed": {"a work of adhesion's change between two substrates": "an error in a change of 0.68 J/m², against a bar of 0.45 and 0.60 for predicting no change"}}, "warnings": ["A barrier below about 1 eV may be no barrier at all, since r²SCAN's Fermi level stops near its own conduction edge, which lies up to 0.8 eV below HSE06's.", "There is no Hubbard U, and no spin unless the metal is a magnet, so electrons that pass to the oxide's cations are poorly described."], "caution": "Some of these results are doubtful; see the notes after them.", "work_of_adhesion_J_per_m2": 1.63, "work_to_part_J_per_m2": 1.63, "work_to_part_before_sides_relax_J_per_m2": 3.12, "work_to_part_by_PET_MAD_J_per_m2": 1.07, "given_back_as_sides_relax_J_per_m2": {"film": 0.12, "ceramic": 1.38}, "contact_angle_degrees": 121, "metal_surface_energy_J_per_m2": 3.37, "ceramic_surface_energy_mean_of_both_faces_J_per_m2": 1.39, "first_layer_above_highest_ceramic_atom_angstrom": 1.29, "first_layer_to_nearest_ceramic_atom": {"Mo–O": {"least_angstrom": 2.13, "mean_angstrom": 2.25, "film_atoms": 10, "film_atoms_near_the_least": 10, "near_means_within_angstrom": 0.35}, "Mo–Na": {"least_angstrom": 2.79, "mean_angstrom": 3.49, "film_atoms": 10, "film_atoms_near_the_least": 3, "near_means_within_angstrom": 0.35}, "Mo–Ta": {"least_angstrom": 2.7, "mean_angstrom": 3.34, "film_atoms": 10, "film_atoms_near_the_least": 4, "near_means_within_angstrom": 0.35}}, "in_the_top_angstrom_of_a_cell_of_the_bare_face": "2 O and 2 Na", "area_angstrom2": 73.1, "film_principal_strains": [0.0674, -0.0194], "angle_as_laid_between_film_shortest_in_plane_bond_and_face_shortest_repeat_degrees": 0.0, "k_mesh": [5, 2, 1], "electron_barrier_with_HSE06_edges_eV": -0.05, "ceramic_HSE06_gap_on_its_mesh_eV": 4.28, "barrier_range_over_the_middle_atoms_eV": 0.69, "barrier_definition": "The bulk's HSE06 conduction edge, lined up on the electrostatic potential at the slab's middle atoms, less the slab's r²SCAN+rVV10 Fermi level. The range is the span of those atoms' line-ups. That span is between single sites of a thin, relaxed slab, and isn't the mean's error. In 173 test designs the innermost atoms alone moved the mean by at most about 0.25 eV.", "bulk_HSE06_and_r2SCAN_edges_seconds_on_16_CPUs": 293, "crystals": ["NaTaO₃ is indexed in Pnma, with a = 5.504 Å, b = 7.742 Å, c = 5.435 Å, as DFT relaxed it. It started from the Crystallography Open Database's entry 2310716, which PET-MAD relaxed first."], "structure_relaxed_by_PET_MAD": {"cell_angstrom": [[0.0, 5.435, 0.0], [-13.458, 0.0, 0.0], [0.0, 0.0, 28.938]], "elements": ["O", "O", "Na", "O", "Ta", "Ta", "O", "Na", "O", "O", "O", "O", "Na", "O", "Ta", "Ta", "O", "Na", "O", "O", "O", "O", "Na", "O", "Ta", "Ta", "O", "Na", "O", "O", "O", "O", "Na", "O", "Ta", "Ta", "O", "Na", "O", "O", "O", "O", "Na", "O", "Ta", "Ta", "O", "Na", "O", "O", "O", "O", "Na", "O", "Ta", "Ta", "O", "Na", "O", "O", "Mo", "Mo", "Mo", "Mo", "Mo", "Mo", "Mo", "Mo", "Mo", "Mo", "Mo", "Mo", "Mo", "Mo", "Mo", "Mo", "Mo", "Mo", "Mo", "Mo", "Mo", "Mo", "Mo", "Mo", "Mo", "Mo", "Mo", "Mo", "Mo", "Mo", "Mo", "Mo", "Mo", "Mo", "Mo", "Mo", "Mo", "Mo", "Mo", "Mo"], "positions_angstrom": [[-0.742, 2.778, 5.554], [-7.505, 2.394, 5.5], [-2.934, 2.764, 6.199], [-9.87, 4.863, 6.743], [-6.6, 2.755, 6.979], [-13.196, 2.761, 7.012], [-3.122, 0.544, 6.775], [-9.676, 2.643, 6.118], [-5.266, 4.085, 6.868], [-11.685, 1.618, 7.057], [-12.685, 4.512, 7.476], [-5.806, 1.216, 7.7], [-1.227, 0.015, 8.257], [-7.878, 3.179, 8.258], [-4.254, 5.406, 8.034], [-10.954, 5.404, 8.044], [-0.876, 2.278, 8.396], [-7.748, 0.028, 8.475], [-3.192, 3.898, 8.657], [-9.702, 1.158, 8.953], [-10.445, 3.878, 9.247], [-3.39, 1.219, 9.373], [-12.334, 2.703, 10.043], [-5.603, 4.974, 9.793], [-2.276, 2.718, 9.986], [-9.039, 2.717, 9.982], [-12.241, 0.422, 9.888], [-5.39, 2.648, 10.107], [-1.087, 4.294, 10.298], [-7.465, 1.576, 10.545], [-8.149, 4.309, 10.808], [-1.128, 1.565, 11.068], [-10.228, 5.402, 11.294], [-3.455, 3.105, 11.397], [-13.367, 0.029, 11.317], [-6.622, 5.42, 11.32], [-9.945, 2.338, 11.608], [-3.301, 5.44, 11.357], [-12.261, 3.959, 12.01], [-5.24, 1.182, 12.234], [-5.956, 3.87, 12.464], [-12.281, 1.254, 12.526], [-7.97, 2.832, 12.996], [-1.026, 5.037, 13.094], [-11.257, 2.743, 13.208], [-4.505, 2.748, 13.173], [-7.672, 0.494, 13.14], [-0.829, 2.761, 13.126], [-10.082, 4.363, 13.55], [-2.791, 1.784, 13.66], [-3.662, 4.482, 13.635], [-10.052, 1.673, 14.433], [-5.699, 5.456, 14.262], [-12.387, 3.059, 14.685], [-8.911, 0.11, 14.5], [-2.316, 0.127, 14.382], [-4.99, 2.434, 15.0], [-12.35, -0.103, 14.282], [-8.093, 3.966, 15.431], [-0.775, 0.619, 15.606], [-15.31, 4.682, 16.961], [-12.634, 5.868, 17.021], [-15.189, 2.108, 16.924], [-12.47, 3.21, 16.761], [-9.951, 4.132, 16.933], [-7.248, 5.345, 16.901], [-10.01, 6.838, 16.81], [-7.354, 2.505, 16.818], [-17.859, 3.713, 16.803], [-18.033, 6.422, 16.843], [-16.65, 5.588, 18.992], [-13.932, 6.685, 19.038], [-16.645, 2.856, 18.983], [-13.904, 3.926, 19.043], [-11.234, 5.005, 19.046], [-8.56, 6.086, 18.97], [-11.241, 2.293, 18.995], [-8.542, 3.332, 18.972], [-5.832, 4.472, 18.945], [-5.847, 1.765, 18.945], [-15.283, 4.743, 21.216], [-12.591, 5.83, 21.216], [-15.283, 2.026, 21.216], [-12.591, 3.113, 21.216], [-9.9, 4.2, 21.216], [-7.208, 5.286, 21.216], [-9.9, 6.917, 21.216], [-7.208, 2.569, 21.216], [-17.974, 3.656, 21.216], [-17.974, 6.374, 21.216], [-16.628, 5.558, 23.438], [-13.937, 6.645, 23.438], [-16.628, 2.841, 23.438], [-13.937, 3.928, 23.438], [-11.245, 5.015, 23.438], [-8.554, 6.102, 23.438], [-11.245, 2.297, 23.438], [-8.554, 3.384, 23.438], [-5.862, 4.471, 23.438], [-5.862, 1.754, 23.438]]}, "structure_relaxed_by_DFT": {"cell_angstrom": [[0.0, 5.435, 0.0], [-13.458, 0.0, 0.0], [0.0, 0.0, 28.938]], "elements": ["O", "O", "Na", "O", "Ta", "Ta", "O", "Na", "O", "O", "O", "O", "Na", "O", "Ta", "Ta", "O", "Na", "O", "O", "O", "O", "Na", "O", "Ta", "Ta", "O", "Na", "O", "O", "O", "O", "Na", "O", "Ta", "Ta", "O", "Na", "O", "O", "O", "O", "Na", "O", "Ta", "Ta", "O", "Na", "O", "O", "O", "O", "Na", "O", "Ta", "Ta", "O", "Na", "O", "O", "Mo", "Mo", "Mo", "Mo", "Mo", "Mo", "Mo", "Mo", "Mo", "Mo", "Mo", "Mo", "Mo", "Mo", "Mo", "Mo", "Mo", "Mo", "Mo", "Mo", "Mo", "Mo", "Mo", "Mo", "Mo", "Mo", "Mo", "Mo", "Mo", "Mo", "Mo", "Mo", "Mo", "Mo", "Mo", "Mo", "Mo", "Mo", "Mo", "Mo"], "positions_angstrom": [[-0.742, 2.778, 5.554], [-7.505, 2.394, 5.5], [-2.934, 2.764, 6.199], [-9.87, 4.863, 6.743], [-6.6, 2.755, 6.979], [-13.196, 2.761, 7.012], [-3.122, 0.544, 6.775], [-9.676, 2.643, 6.118], [-5.266, 4.085, 6.868], [-11.685, 1.618, 7.057], [-12.685, 4.512, 7.476], [-5.806, 1.216, 7.7], [-1.227, 0.015, 8.257], [-7.878, 3.179, 8.258], [-4.254, 5.406, 8.034], [-10.954, 5.404, 8.044], [-0.876, 2.278, 8.396], [-7.748, 0.028, 8.475], [-3.192, 3.898, 8.657], [-9.702, 1.158, 8.953], [-10.445, 3.878, 9.247], [-3.39, 1.219, 9.373], [-12.334, 2.703, 10.043], [-5.603, 4.974, 9.793], [-2.276, 2.718, 9.986], [-9.039, 2.717, 9.982], [-12.241, 0.422, 9.888], [-5.39, 2.648, 10.107], [-1.087, 4.294, 10.298], [-7.465, 1.576, 10.545], [-8.169, 4.309, 10.783], [-1.133, 1.56, 11.048], [-10.246, 5.4, 11.272], [-3.446, 3.122, 11.382], [-13.373, 0.024, 11.329], [-6.624, 5.41, 11.33], [-9.957, 2.306, 11.575], [-3.27, 5.456, 11.403], [-12.274, 3.94, 11.978], [-5.234, 1.167, 12.21], [-5.972, 3.845, 12.418], [-12.275, 1.239, 12.52], [-7.968, 2.799, 12.989], [-1.045, 5.042, 13.066], [-11.255, 2.743, 13.185], [-4.49, 2.733, 13.16], [-7.677, 0.454, 13.109], [-0.846, 2.733, 13.127], [-10.076, 4.36, 13.462], [-2.824, 1.773, 13.652], [-3.71, 4.502, 13.599], [-9.984, 1.715, 14.359], [-5.739, 5.411, 14.237], [-12.37, 3.052, 14.649], [-8.95, 0.096, 14.472], [-2.348, 0.089, 14.406], [-5.03, 2.512, 14.976], [-12.43, -0.145, 14.229], [-8.053, 3.999, 15.419], [-0.734, 0.644, 15.556], [-15.229, 4.692, 16.912], [-12.577, 5.917, 16.948], [-15.166, 2.088, 16.862], [-12.427, 3.228, 16.766], [-9.897, 4.152, 16.878], [-7.208, 5.359, 16.882], [-9.997, 6.851, 16.806], [-7.24, 2.546, 16.813], [-17.882, 3.738, 16.774], [-17.968, 6.416, 16.821], [-16.59, 5.598, 18.965], [-13.894, 6.708, 19.0], [-16.605, 2.882, 18.951], [-13.857, 3.962, 19.01], [-11.198, 5.027, 19.006], [-8.52, 6.11, 18.955], [-11.199, 2.32, 18.992], [-8.501, 3.366, 18.96], [-5.807, 4.484, 18.936], [-5.809, 1.782, 18.945], [-15.239, 4.768, 21.153], [-12.547, 5.855, 21.153], [-15.239, 2.05, 21.153], [-12.547, 3.138, 21.153], [-9.856, 4.224, 21.153], [-7.164, 5.311, 21.153], [-9.856, 6.942, 21.153], [-7.164, 2.594, 21.153], [-17.93, 3.681, 21.153], [-17.93, 6.398, 21.153], [-16.584, 5.583, 23.376], [-13.893, 6.67, 23.376], [-16.584, 2.866, 23.376], [-13.893, 3.953, 23.376], [-11.201, 5.04, 23.376], [-8.51, 6.127, 23.376], [-11.201, 2.322, 23.376], [-8.51, 3.409, 23.376], [-5.818, 4.496, 23.376], [-5.818, 1.779, 23.376]]}, "notes_on_the_results": {"known_limit": "The size of a negative barrier is unsure. Such a value says only that this method finds no barrier, with r²SCAN+rVV10's Fermi level above even HSE06's bulk conduction edge. Electrons can then enter the ceramic and bend its bands over 1 to 3 nm, so the value depends on the depth at which it's read, which here is the middle of a thin slab. On TiO₂ and titanates, and less so on NaTaO₃ and WO₃, a negative value may come more from the line-up than from bending, as it depends on which atoms place the edge. Which atoms place the edge correctly wasn't established."}, "run_times": ["search of a film's placings with PET-MAD (100 atoms): 168 s on 16 vCPUs (AMD EPYC).", "r²SCAN+rVV10 relaxation of a slab, 5 runs (40 to 100 atoms): 40 to 310 s each on 16 vCPUs (AMD EPYC).", "r²SCAN+rVV10 levels of a slab (100 atoms): 84 s on 16 vCPUs (Intel Xeon)."]}